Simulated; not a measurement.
{"series": "Ag adatoms on graphene, under strain", "what_changes": "the biaxial strain", "about": "These values are gathered from the members' own records, and the series may have further members that aren't given here. A pair of members is compared in the methods that have both. The methods disagree on it if two put it in opposite orders, each by more than any stated margin, and it's otherwise too close to tell if one is within that margin. Signs are counted likewise. A percentage is null where the mean size is within the margin. Agreement between methods doesn't show that they're right.", "quantities": [{"quantity": "barrier for hopping, in the easiest direction, in eV", "methods_and_checks": ["Plane-wave PAW in the DFT code. Sites and paths were searched on a learned potential that was corrected to each member's first method, and were converged in every semilocal one, while any hybrid's values are single points. A barrier for hopping is the highest saddle on the lowest route that was found from the adatom's lowest site to a copy of it, less that site's energy. On flat faces, mostly of metals, r²SCAN+rVV10's barriers have a median error of 26% against 87 measurements, which misses our mark of 20%. Only 9 of them weren't on metals."], "members": [{"member": "no strain", "note": "Its own record lists a doubt.", "r²SCAN+rVV10": 0.002, "rev-vdW-DF2": 0.0, "PBEsol": 0.002}, {"member": "1.5% of biaxial tension", "r²SCAN+rVV10": 0.001, "rev-vdW-DF2": 0.001, "PBEsol": 0.01}, {"member": "3% of biaxial tension", "r²SCAN+rVV10": 0.007, "rev-vdW-DF2": 0.002, "PBEsol": 0.014}], "agreement": {"margin": 0.02, "all methods": {"on_each_member's_sign": {"agree": 0, "disagree": 0, "too_close_to_tell": 3}, "on_each_pair's_order": {"agree": 0, "disagree": 0, "too_close_to_tell": 3}}, "rev-vdW-DF2 against r²SCAN+rVV10": {"on_each_member's_sign": {"agree": 0, "disagree": 0, "too_close_to_tell": 3}, "on_each_pair's_order": {"agree": 0, "disagree": 0, "too_close_to_tell": 3}, "mean_difference": -0.00233, "mean_absolute_difference_as_percent_of_the_mean_size": null, "mean_absolute_difference_in_changes_between_members_as_percent_of_their_mean_size": null}, "PBEsol against r²SCAN+rVV10": {"on_each_member's_sign": {"agree": 0, "disagree": 0, "too_close_to_tell": 3}, "on_each_pair's_order": {"agree": 0, "disagree": 0, "too_close_to_tell": 3}, "mean_difference": 0.00533, "mean_absolute_difference_as_percent_of_the_mean_size": null, "mean_absolute_difference_in_changes_between_members_as_percent_of_their_mean_size": null}}}, {"quantity": "adsorption energy, in eV", "methods_and_checks": ["Plane-wave PAW in the DFT code. Sites and paths were searched on a learned potential that was corrected to each member's first method, and were converged in every semilocal one, while any hybrid's values are single points. An adsorption energy is from the clean slab and the free atom, and is negative where the atom binds. Against 26 measured adsorption energies of metal atoms, nearly all on metals, r²SCAN+rVV10's median error is 26% (0.53 eV; always guessing the measured median gives 15%), and it binds too strongly in 21. That misses our mark of 10%."], "members": [{"member": "no strain", "note": "Its own record lists a doubt.", "r²SCAN+rVV10": -0.274, "rev-vdW-DF2": -0.18, "PBEsol": -0.103}, {"member": "1.5% of biaxial tension", "r²SCAN+rVV10": -0.278, "rev-vdW-DF2": -0.182, "PBEsol": -0.124}, {"member": "3% of biaxial tension", "r²SCAN+rVV10": -0.289, "rev-vdW-DF2": -0.184, "PBEsol": -0.162}], "agreement": {"margin": 0.02, "all methods": {"on_each_member's_sign": {"agree": 3, "disagree": 0}, "on_each_pair's_order": {"agree": 0, "disagree": 0, "too_close_to_tell": 3}}, "rev-vdW-DF2 against r²SCAN+rVV10": {"on_each_member's_sign": {"agree": 3, "disagree": 0}, "on_each_pair's_order": {"agree": 0, "disagree": 0, "too_close_to_tell": 3}, "mean_difference": 0.0983, "mean_absolute_difference_as_percent_of_the_mean_size": 35.1, "mean_absolute_difference_in_changes_between_members_as_percent_of_their_mean_size": null}, "PBEsol against r²SCAN+rVV10": {"on_each_member's_sign": {"agree": 3, "disagree": 0}, "on_each_pair's_order": {"agree": 0, "disagree": 0, "too_close_to_tell": 3}, "mean_difference": 0.151, "mean_absolute_difference_as_percent_of_the_mean_size": 53.7, "mean_absolute_difference_in_changes_between_members_as_percent_of_their_mean_size": null}}}]}